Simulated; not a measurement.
{"formula": "LiGaHfCl6", "space_group": "P-31c", "property": "refractive index and optical absorption", "method": {"name": "r²SCAN+rVV10 by independent particles, moved to HSE06's gap, without excitons, local fields, phonons or spin–orbit coupling", "program": "dft", "known_error": "In our tests on 54 crystals with direct gaps over 1.2 eV, it missed the refractive index measured below the gap by 3% on average, while Abbe numbers were about a quarter too high, and absorption near the edge was often only half the measured."}, "notes": ["The onsets share the error of HSE06's gap. In our tests on 31 oxides and halides of Zn, Cd, Ga, In, Ge, Sn or Sb, HSE06's gap was nearly always narrower than the measured one, by 0.55 eV on average.", "The remaining notes are on the crystal's structure and ground state.", "The gap of a halide in r²SCAN+rVV10 is typically 25 to 35% too narrow, by our tests."], "caution": "Some of these results are doubtful; see the notes after them.", "values": {"refractive_index_at_long_wavelengths": 1.93, "electronic_permittivity": 3.71, "refractive_index_at_589_nm": 1.99, "refractive_index_at_589_nm_by_polarisation": {"across c": 1.98, "along c": 2.01}, "birefringence_at_long_wavelengths": 0.022, "birefringence_at_589_nm": 0.031, "abbe_number": 18, "onset_of_direct_absorption_at_1_per_μm_eV": 3.87, "onset_above_band_gap_eV": 0.35, "onset_of_direct_absorption_at_10_per_μm_eV": 4.02, "direct_absorption_at_589_nm_per_μm": 0, "efficiency_of_an_ideal_solar_cell_0.5_μm_thick_by_direct_absorption_percent": 0.1}, "structure": {"cell": {"a": 6.479, "c": 12.593}, "sites": [["Li", "2c", "1/3", "2/3", 0.25], ["Ga", "2b", 0, 0, 0], ["Hf", "2d", "2/3", "1/3", 0.25], ["Cl", "12i", 0.01, 0.3735, 0.6374]], "relaxed_in": "r²SCAN+rVV10", "starting_structure": "a calculated one from the Alexandria database"}, "ground_state": {"method": "r²SCAN+rVV10", "program": "dft", "energy_above_hull_meV_per_atom": 37, "magnetic_order": "none"}, "notes_on_the_results": {"notes": ["Every transition is moved up by 0.69 eV, which makes the least direct gap 3.81 eV, as in HSE06. The band gap in HSE06 is 3.52 eV, and without phonons nothing is absorbed between the two.", "The transition across r²SCAN+rVV10's least direct gap, at Γ, is weak: its Kane energy 2|p|²/m is 0.68 eV, as a mean over polarisations (1.0 across c and 0.00 along c). That is summed over the 2 transitions within about 0.03 eV of the lowest. The first transition at that point whose mean Kane energy is 1 eV or more lies 1.67 eV higher.", "Some polarisation reaches 1 per μm at 3.84 eV, and at 4.00 eV all of them do, a spread of 0.16 eV. By axis, it is first reached at 3.84 eV across c and 4.00 eV along c.", "Up to 11 eV, the mean ε₂, smoothed by 0.1 eV, has peaks of 3.6 at 4.2 eV, 7.7 at 6.0 eV, 3.9 at 7.7 eV and 3.0 at 9.2 eV.", "Spin–orbit coupling, which is left out, narrows the least direct gap by 0.06 eV, and may move the onsets by as much."]}, "run_times": {"this_property": ["HSE06 single point with band energies (18 atoms, 32 k-points, bands at 2 k-points): 55 s on 16 vCPUs (Intel Xeon).", "r²SCAN+rVV10 single point with independent-particle optics (18 atoms, 48 k-points, 177 bands, k·p interpolation between the k-points): 85 s on 4 vCPUs (Intel Xeon).", "r²SCAN+rVV10 single point with independent-particle optics (18 atoms, 48 k-points, 1 k-point for the optics, 47 empty bands): 51 s on 4 vCPUs (Intel Xeon).", "Together these used 24 vCPU-minutes."]}}